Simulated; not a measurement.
{"formula": "BaNi2Ga", "space_group": "R-3m", "property": "orbital make-up of the electronic states", "method": {"name": "r²SCAN, with Löwdin's projections of the states", "program": "our DFT code", "known_error": "In our tests on 61 crystals, our DFT code and VASP agreed within 0.05 eV on a centre and 1 point on a share nine times in ten, but another choice of orbitals often changes a share by 10 to 60% of itself, and typically moves a centre by 0.1 eV, or by 0.3 for an early metal's d and 0.7 for a metal's p."}, "notes": ["Our DFT code projects the states on free atoms' orbitals, made orthogonal by Löwdin's method, and our own script averages over energy, so counts and shares are approximate.", "A shell's centre is the mean energy of the middle 80% of its filled states, over all its element's atoms, and its marks are the means around their 10% and 90% points. Its count includes its share of the bonds, so a formally empty shell has one too.", "Energies are from the Fermi level, and states are counted down to −12 eV, or −17 for Ba 5p, Ga 4s and Ga 4p. A shell may have gaps between its marks, so its centre is a mean and needn't be a level. Weight in a distant band can pull a mark far out, and the centre too.", "Densities of states are of both spins, and are converged to about 5%, except beside narrow peaks and in dips. Those at the Fermi level are averaged over about 0.1 eV, so beside a steep edge they take in its tail.", "The rest of the states lies in shells that aren't named, such as most elements' outer s, or in no orbital, as between the atoms. Most metals' empty p shells aren't projected on, so their neighbours' counts and shares take in part of that weight.", "The empty d shell of Ba is projected on for the shares, and not for the counts.", "The d shell of Ba is wide enough to take in part of the neighbours' states, so its weight at the Fermi level can be too high.", "These states are calculated without spin–orbit coupling, which would split Ba 5p."], "structure": {"cell": {"a": 4.184, "c": 16.451}, "sites": [["Ba", "3a", 0, 0, 0], ["Ni", "6c", 0, 0, 0.1828], ["Ga", "3b", 0, 0, 0.5]], "relaxed_in": "r²SCAN", "starting_structure": "a calculated one from the Open Quantum Materials Database"}, "values": {"filled_shells": {"Ba 5p": {"electrons_per_atom": 6.0, "centre_eV": -13.92, "lower_mark_eV": -14.3, "upper_mark_eV": -13.5}, "Ni 3d": {"electrons_per_atom": 9.0, "centre_eV": -1.75, "lower_mark_eV": -3.0, "upper_mark_eV": -0.7}, "Ga 4s": {"electrons_per_atom": 1.4, "centre_eV": -6.93, "lower_mark_eV": -8.2, "upper_mark_eV": -3.1}, "Ga 4p": {"electrons_per_atom": 2.9, "centre_eV": -2.75, "lower_mark_eV": -5.5, "upper_mark_eV": -0.6}}, "states_at_the_fermi_level_per_eV_per_atom": 0.47, "mean_states_per_eV_per_atom_in_ranges_from_the_fermi_level": {"−1.5 to 0 eV": 1.29, "−0.3 to 0 eV": 0.52, "0 to 0.3 eV": 0.58, "0 to 1.5 eV": 0.68}, "shares_at_the_fermi_level_percent": {"Ni 3d": 49, "Ga 4p": 22, "Ba 5d": 16, "Ga 4s": 1, "the rest": 12}, "states_at_the_fermi_level_per_eV_per_atom_of_its_element": {"Ba 5d": 0.3, "Ni 3d": 0.46, "Ga 4s": 0.024, "Ga 4p": 0.41}}, "ground_state": {"method": "r²SCAN", "program": "our DFT code", "energy_above_hull_meV_per_atom": 0, "magnetic_order": "none"}, "notes_on_the_results": {"notes": ["Within 1.5 eV of the Fermi level the density of states, per eV and atom and averaged over about 0.1 eV, is highest (2.60) at the lower end of that range. Within 1.5 eV of the Fermi level it is lowest (0.46) at −0.05 eV."]}, "run_times": {"this_property": ["Our DFT code, r²SCAN single point with density of states, 2 runs (4 atoms, 10×10×10 k-mesh, 19×19×19 k-mesh for the density of states): 7 to 13 s each on 16 vCPUs (AMD EPYC).", "Of these, the runs added for the analysis of the shells (methods run: r²SCAN) used 1.9 vCPU-minutes.", "Of these, the runs added for the analysis of the Fermi level (methods run: r²SCAN) used 3.5 vCPU-minutes.", "A calculation may also rest on runs that weren't added for it."]}}